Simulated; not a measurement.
{"material": "Ta₃Au on InGaP₂(110)", "family": "metallic compounds on III–V and II–VI semiconductors", "design": {"semiconductor": "InGaP2", "face": "(110)", "contact": "Ta3Au"}, "name": "Ta₃Au on InGaP₂(110)", "semiconductor": "InGaP2", "semiconductor_face": "(110)", "contact": "Ta3Au", "contact_structure": "relaxed from COD 1510309", "contact_space_group": "Pm-3n", "spin": "none, so any magnetic order is left out", "terminating_element": null, "segregated_element": null, "method": "Periodic cells of alternating semiconductor and contact, each with two interfaces and its own orientation of the contact, which takes the strain. The learned potential PET-MAD chose each cell's endings and arrangement. Our DFT code then relaxed all but the semiconductor's middle in r²SCAN (PAW, 480 eV). A barrier joins r²SCAN's Fermi level to the bulk's HSE06 band edges through the electrostatic potential in that middle, with spin–orbit coupling in the valence edge. It and the interface energy are means of the cell's two interfaces. The interface energy is against the bulk semiconductor and the strained contact, whose strain energy is the learned potential's, at the chemical potentials given, which are in the middle of any range that is left free, and against the pure element for any added atoms. That with no reservoir has each cell at the potentials that favour it least, of those that the two crystals allow with the difference between the two mixed elements held as given. A relaxation has settled once its forces are under 0.12 eV/Å and the next step promises under 0.03 eV, or once they are under 0.35 eV/Å and two steps have gained under 0.03 eV.", "check_against_measurements": {"summary": "This method failed its comparison with measurements on such contacts. Against 47 published barriers of cleanly laid contacts on III–V crystals, nearly all pure metals and two on an antimony-covered face, it was 0.30 eV off (root mean square), and 0.19 eV too low on average. The difference between two contacts on one crystal was 0.22 eV off, which is worse than the 0.17 eV of predicting none, though the difference between two semiconductors under one metal did beat that. These compounds, the ordered alloys and interface energies are unchecked. So these values are this method's, and aren't known to be a real contact's.", "properties": {}}, "notes": ["with one cell, the barrier is that of the arrangement found, and another search could give a different one", "every interface is clean and at 0 K; the search lets the outer 3 to 4 Å of each crystal mix, which for a reactive metal can take up most or all of the contact, as that may be only 11 Å thick", "the search is short and can miss the lowest arrangement, and the barriers have no image lowering or band bending", "the k-mesh is shifted to leave out the zone's centre, so states at a band's very edge aren't sampled; a negative barrier means that the Fermi level lies in the band, and its size is rough", "VASP supplied the band edges' small steps from the k-mesh to the true extrema, and the spin–orbit shift", "the two mixed elements' chemical potentials differ as the energies of formation of InP and GaP do, or as nearly as the contact allows", "InGaP₂ is an ordered crystal, which stands for the alloy with equal parts"], "caution": "Some of these results are doubtful; see the notes after them.", "electron_barrier_eV": 0.64, "hole_barrier_eV": 1.09, "hse06_band_gap_eV": 1.73, "interface_energy_J_per_m2": 0.6, "interface_energy_with_no_reservoir_J_per_m2": 0.85, "values_are": "means over the cells", "cells_without_a_result": 0, "barrier_standard_error_eV": 0.18, "barrier_standard_error_is": "from the difference between a cell's two interfaces", "chemical_potentials_against_the_elements_eV": {"In": -0.35, "Ga": -0.64, "P": -0.35, "Ta": -0.04, "Au": -0.12}, "cells": [{"contact_face": "(110)", "contact_strains_percent": [-5.0, -5.9], "area_angstrom2": 68.6, "formula": "Au12Ga18In17P41Ta37", "electron_barrier_eV": 0.64, "hole_barrier_eV": 1.09, "interface_energy_J_per_m2": 0.6, "rough_electron_barriers_at_the_semiconductors_upper_and_lower_faces_from_the_field_in_its_middle_eV": [0.46, 0.82], "k_mesh": [4, 4, 1], "largest_force_eV_per_angstrom": 0.041, "relaxation_settled": true, "thickest_mixed_layer_angstrom": 1.3, "contact_atoms": 49, "contact_atoms_over_3.6_angstrom_from_the_semiconductors": 25, "structure_from_the_learned_potential": {"lattice_angstrom": [[4.002, 5.714, 0.0], [-8.004, 5.714, 0.0], [2.254, -3.095, 37.065]], "species": ["Au", "Au", "Au", "Au", "Ta", "Ta", "Ta", "Ta", "Ta", "Ta", "Ta", "P", "P", "Ta", "Ta", "P", "In", "P", "In", "P", "P", "P", "Ga", "Ga", "Ga", "In", "In", "In", "P", "P", "P", "Ga", "P", "Ga", "P", "Ga", "P", "P", "In", "P", "In", "P", "In", "Ga", "P", "Ga", "P", "Ga", "P", "P", "In", "P", "In", "P", "In", "Ga", "P", "Ga", "P", "Ga", "P", "P", "In", "P", "In", "P", "In", "Ga", "P", "Ga", "P", "Ga", "P", "P", "P", "P", "In", "In", "In", "Ga", "Ga", "P", "Ga", "P", "P", "P", "P", "Ta", "Ta", "P", "Ta", "Ta", "P", "Au", "Au", "Au", "Au", "Ta", "Ta", "Ta", "Ta", "Ta", "Ta", "Ta", "Ta", "Ta", "Ta", "Ta", "Ta", "Au", "Au", "Au", "Au", "Ta", "Ta", "Ta", "Ta", "Ta", "Ta", "Ta", "Ta", "Ta", "Ta", "Ta", "Ta"], "cartesian_positions_angstrom": [[1.723, 3.705, -15.852], [-6.214, 5.306, -15.797], [-2.225, 2.302, -15.622], [-2.34, 6.597, -15.545], [-3.748, 4.534, -14.387], [0.234, 1.502, -14.476], [-4.864, 7.357, -14.434], [-0.784, 4.364, -14.335], [-2.662, 9.097, -13.975], [-0.307, 7.422, -13.934], [1.869, 5.645, -13.835], [1.422, 3.252, -13.35], [-3.877, 11.116, -12.769], [-2.684, 6.606, -12.543], [-5.511, 5.765, -12.24], [-4.817, 3.454, -12.264], [-1.934, 2.606, -12.36], [-0.231, 5.595, -12.27], [-4.55, 8.798, -11.454], [-2.08, 7.069, -10.047], [-6.091, 6.904, -10.039], [2.056, 7.148, -10.041], [0.009, 5.926, -9.905], [-4.136, 11.303, -10.022], [-3.957, 5.638, -9.947], [-6.012, 8.546, -8.018], [-2.037, 8.588, -8.015], [-1.953, 2.886, -7.98], [0.031, 4.447, -8.041], [-3.997, 4.364, -7.975], [-4.036, 10.12, -7.958], [-4.002, 5.714, -6.003], [-2.001, 7.021, -6.003], [4.002, 5.714, -6.003], [-6.003, 7.021, -6.003], [0.0, 5.714, -6.003], [2.001, 7.021, -6.003], [-4.002, 4.406, -4.002], [-2.001, 8.57, -4.002], [-4.002, 10.119, -4.002], [2.001, 2.857, -4.002], [0.0, 4.406, -4.002], [-2.001, 2.857, -4.002], [-4.002, 5.714, -2.001], [-2.001, 7.021, -2.001], [4.002, 5.714, -2.001], [-6.003, 7.021, -2.001], [0.0, 5.714, -2.001], [2.001, 7.021, -2.001], [-4.002, 4.406, 0.0], [-2.001, 8.57, 0.0], [-4.002, 10.119, 0.0], [2.001, 2.857, 0.0], [0.0, 4.406, 0.0], [-2.001, 2.857, 0.0], [-4.002, 5.714, 2.001], [-2.001, 7.021, 2.001], [4.002, 5.714, 2.001], [-6.003, 7.021, 2.001], [0.0, 5.714, 2.001], [2.001, 7.021, 2.001], [-4.002, 4.406, 4.002], [-2.001, 8.57, 4.002], [-4.002, 10.119, 4.002], [2.001, 2.857, 4.002], [0.0, 4.406, 4.002], [-2.001, 2.857, 4.002], [-4.002, 5.714, 6.003], [-2.001, 7.021, 6.003], [4.002, 5.714, 6.003], [-6.003, 7.021, 6.003], [0.0, 5.714, 6.003], [2.001, 7.021, 6.003], [-4.01, 10.074, 7.91], [0.019, 4.382, 7.95], [-4.021, 4.427, 8.076], [-2.025, 2.916, 7.972], [-1.993, 8.55, 8.048], [-5.98, 8.512, 8.058], [-4.013, 11.565, 9.716], [0.002, 5.894, 9.755], [1.976, 7.154, 10.052], [-4.022, 5.642, 10.157], [-5.978, 7.007, 10.102], [-2.053, 7.098, 10.262], [-4.131, 9.882, 11.37], [0.087, 4.069, 11.395], [1.885, 5.759, 12.093], [-5.935, 8.425, 12.177], [-4.045, 4.26, 12.336], [-1.551, 5.668, 12.381], [-2.476, 8.418, 12.456], [-0.029, 1.357, 12.692], [0.124, 7.589, 13.478], [-4.162, 6.529, 13.52], [-4.038, 10.434, 13.78], [0.01, 3.739, 13.844], [-2.554, 4.334, 14.536], [-1.483, 9.823, 14.557], [2.472, 6.949, 14.683], [-6.524, 7.193, 14.689], [-2.002, 7.074, 15.34], [-4.032, 8.448, 15.657], [0.005, 5.688, 15.728], [1.988, 4.211, 15.822], [-3.538, 11.304, 16.492], [0.467, 8.477, 16.394], [-4.508, 5.677, 16.412], [-0.512, 2.833, 16.514], [-6.078, 7.727, 17.63], [-2.038, 4.964, 17.454], [-2.017, 9.19, 17.46], [2.043, 6.418, 17.63], [-4.512, 9.947, 18.614], [-0.492, 7.104, 18.51], [-3.545, 7.062, 18.521], [0.463, 4.2, 18.626], [-6.057, 5.593, 19.466], [-1.984, 2.842, 19.44], [-4.026, 4.223, 19.335], [-0.014, 1.367, 19.686], [-5.585, 8.474, 20.545], [-1.549, 5.552, 20.362], [-2.498, 8.54, 20.379], [1.507, 5.727, 20.523]]}, "structure_relaxed_in_r2scan": {"lattice_angstrom": [[4.002, 5.714, 0.0], [-8.004, 5.714, 0.0], [2.233, -3.026, 37.129]], "species": ["Au", "Au", "Au", "Au", "Ta", "Ta", "Ta", "Ta", "Ta", "Ta", "Ta", "P", "P", "Ta", "Ta", "P", "In", "P", "In", "P", "P", "P", "Ga", "Ga", "Ga", "In", "In", "In", "P", "P", "P", "Ga", "P", "Ga", "P", "Ga", "P", "P", "In", "P", "In", "P", "In", "Ga", "P", "Ga", "P", "Ga", "P", "P", "In", "P", "In", "P", "In", "Ga", "P", "Ga", "P", "Ga", "P", "P", "In", "P", "In", "P", "In", "Ga", "P", "Ga", "P", "Ga", "P", "P", "P", "P", "In", "In", "In", "Ga", "Ga", "P", "Ga", "P", "P", "P", "P", "Ta", "Ta", "P", "Ta", "Ta", "P", "Au", "Au", "Au", "Au", "Ta", "Ta", "Ta", "Ta", "Ta", "Ta", "Ta", "Ta", "Ta", "Ta", "Ta", "Ta", "Au", "Au", "Au", "Au", "Ta", "Ta", "Ta", "Ta", "Ta", "Ta", "Ta", "Ta", "Ta", "Ta", "Ta", "Ta"], "cartesian_positions_angstrom": [[1.722, 3.659, -15.938], [-6.249, 5.154, -15.937], [-2.233, 2.2, -15.598], [-2.336, 6.569, -15.511], [-3.788, 4.451, -14.415], [0.252, 1.347, -14.502], [-4.879, 7.22, -14.537], [-0.784, 4.259, -14.345], [-2.756, 9.099, -13.992], [-0.327, 7.35, -13.91], [1.868, 5.561, -13.836], [1.471, 3.148, -13.51], [-3.911, 11.061, -12.755], [-2.735, 6.584, -12.55], [-5.498, 5.737, -12.197], [-4.881, 3.403, -12.307], [-1.933, 2.595, -12.361], [-0.246, 5.478, -12.269], [-4.514, 8.712, -11.488], [-2.085, 7.06, -10.045], [-6.084, 6.933, -10.045], [2.058, 7.116, -10.062], [-0.004, 5.916, -9.92], [-4.13, 11.246, -10.054], [-3.965, 5.663, -9.913], [-6.018, 8.543, -8.015], [-2.055, 8.584, -8.023], [-1.962, 2.87, -8.008], [0.023, 4.44, -8.035], [-4.009, 4.354, -7.965], [-4.046, 10.114, -7.935], [-4.002, 5.714, -6.003], [-2.001, 7.021, -6.003], [4.002, 5.714, -6.003], [-6.003, 7.021, -6.003], [0.0, 5.714, -6.003], [2.001, 7.021, -6.003], [-4.002, 4.406, -4.002], [-2.001, 8.57, -4.002], [-4.002, 10.119, -4.002], [2.001, 2.857, -4.002], [0.0, 4.406, -4.002], [-2.001, 2.857, -4.002], [-4.002, 5.714, -2.001], [-2.001, 7.021, -2.001], [4.002, 5.714, -2.001], [-6.003, 7.021, -2.001], [0.0, 5.714, -2.001], [2.001, 7.021, -2.001], [-4.002, 4.406, 0.0], [-2.001, 8.57, 0.0], [-4.002, 10.119, 0.0], [2.001, 2.857, 0.0], [0.0, 4.406, 0.0], [-2.001, 2.857, 0.0], [-4.002, 5.714, 2.001], [-2.001, 7.021, 2.001], [4.002, 5.714, 2.001], [-6.003, 7.021, 2.001], [0.0, 5.714, 2.001], [2.001, 7.021, 2.001], [-4.002, 4.406, 4.002], [-2.001, 8.57, 4.002], [-4.002, 10.119, 4.002], [2.001, 2.857, 4.002], [0.0, 4.406, 4.002], [-2.001, 2.857, 4.002], [-4.002, 5.714, 6.003], [-2.001, 7.021, 6.003], [4.002, 5.714, 6.003], [-6.003, 7.021, 6.003], [0.0, 5.714, 6.003], [2.001, 7.021, 6.003], [-4.01, 10.089, 7.922], [0.025, 4.393, 7.955], [-4.013, 4.425, 8.056], [-2.015, 2.914, 7.979], [-1.996, 8.552, 8.038], [-5.978, 8.506, 8.077], [-4.011, 11.564, 9.751], [-0.01, 5.912, 9.759], [1.981, 7.15, 10.057], [-3.994, 5.646, 10.149], [-5.965, 7.02, 10.142], [-2.04, 7.145, 10.242], [-4.117, 9.862, 11.374], [0.099, 4.042, 11.401], [1.869, 5.78, 12.142], [-5.917, 8.436, 12.252], [-4.057, 4.206, 12.352], [-1.582, 5.604, 12.31], [-2.482, 8.425, 12.453], [-0.029, 1.333, 12.747], [0.057, 7.552, 13.436], [-4.133, 6.513, 13.461], [-4.044, 10.428, 13.798], [-0.056, 3.703, 13.865], [-2.604, 4.264, 14.507], [-1.489, 9.839, 14.547], [2.43, 6.936, 14.73], [-6.502, 7.181, 14.741], [-2.054, 7.038, 15.393], [-4.098, 8.391, 15.623], [0.025, 5.737, 15.652], [1.974, 4.212, 15.788], [-3.573, 11.342, 16.6], [0.457, 8.447, 16.461], [-4.543, 5.665, 16.435], [-0.51, 2.78, 16.601], [-6.056, 7.754, 17.686], [-2.028, 4.933, 17.394], [-2.061, 9.18, 17.398], [1.98, 6.373, 17.679], [-4.5, 9.931, 18.634], [-0.566, 7.102, 18.466], [-3.528, 7.012, 18.488], [0.416, 4.193, 18.636], [-6.131, 5.542, 19.489], [-1.969, 2.861, 19.483], [-4.046, 4.218, 19.314], [-0.031, 1.367, 19.74], [-5.643, 8.491, 20.573], [-1.566, 5.529, 20.355], [-2.528, 8.553, 20.373], [1.52, 5.678, 20.525]]}}], "notes_on_the_results": {"notes": ["in cell 1 the two interfaces together are rich in the semiconductor's anions, as the search could choose among a face's endings and add atoms; a real contact with fewer to draw on could have another barrier", "the search could add or remove atoms at the chemical potentials given, as if from a reservoir, and the interface energy includes what that gained; had the two crystals been their only source, with pure elements left over or the alloy's proportions shifted, the same cells would give 0.85 J/m², or less if those elements reacted in turn"]}, "run_times": ["structure search with the learned potential PET-MAD (125 atoms): 861 s on 16 vCPUs (AMD EPYC).", "r²SCAN relaxation in our DFT code (125 atoms): 202 s on 16 vCPUs (AMD EPYC).", "r²SCAN single point in our DFT code (125 atoms): 558 s on 16 vCPUs (AMD EPYC)."]}